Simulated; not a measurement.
{"formula": "Y8Si3Te3S", "space_group": "R-3m", "property": "relaxed structure and formation energy", "method": {"name": "r²SCAN+rVV10", "program": "dft"}, "notes": ["A learned potential took the relaxation's first steps, and DFT finished it. No distortion of lower symmetry was looked for, except any that an order of spins or orbitals brings, so the crystal may be unstable against one.", "The values with spin–orbit coupling rest on a further run, with no atom moved. All the others leave it out.", "The hull is built from a list of measured and predicted phases of these elements, in the same method. Most of those were relaxed by a learned potential and then loosely by DFT, which in a few left the potential's cell as it was.", "In our tests the cohesive energies of 22 transition metals missed by 0.4 eV per atom on average, and a compound carries its elements' errors in proportion.", "The states at the Fermi level are averaged over about 0.1 eV.", "A label such as Y1 counts that element's sites, in the structure's order.", "Our list of phases has no other structure of this formula, so none was compared."], "structure": {"cell": {"a": 8.305, "c": 20.83}, "sites": [["Y", "6c", 0, 0, 0.2397], ["Y", "18h", 0.1633, 0.8367, 0.0928], ["Si", "9d", 0.5, 0, 0.5], ["Te", "9e", 0.5, 0, 0], ["S", "3b", 0, 0, 0.5]], "relaxed_in": "r²SCAN+rVV10", "before_relaxation": {"source": "a calculated one from the Alexandria database", "space_group": "R-3m", "cell": {"a": 8.322, "c": 20.949}, "sites": [["Y", "6c", 0, 0, 0.2398], ["Y", "18h", 0.1634, 0.8366, 0.0931], ["Si", "9d", 0.5, 0, 0.5], ["Te", "9e", 0.5, 0, 0], ["S", "3b", 0, 0, 0.5]]}}, "values": {"formation_energy_eV_per_atom": -1.317, "energy_above_hull_meV_per_atom": 86, "cohesive_energy_eV_per_atom": 5.3, "band_gap_eV": 0.0, "states_at_fermi_level_per_eV_per_atom": 0.38, "unenhanced_sommerfeld_coefficient_mJ_per_K2_per_mol_of_atoms": 0.89, "density_g_per_cm3": 4.85, "volume_Å3_per_atom": 27.65, "magnetic_order": "none", "formation_energy_with_spin_orbit_eV_per_atom": -1.314, "band_gap_with_spin_orbit_eV": 0.0, "states_at_fermi_level_with_spin_orbit_per_eV_per_atom": 0.38, "dimensions_of_bonding": 3, "is_polar": false, "nearest_neighbours_Å": {"Y–Si": 2.83, "Y–S": 2.89, "Y–Te": 3.09}, "neighbours": {"Y1": "3 Si at 2.84 Å and 3 Te at 3.09 Å", "Y2": "2 Si at 2.83 Å, 1 S at 2.89 Å and 2 Te at 3.10 Å", "Si": "6 Y (4 at 2.83 and 2 at 2.84 Å) [octahedron, angles 86 to 94°]", "Te": "6 Y (2 at 3.09 and 4 at 3.10 Å) [TeY₆ octahedron, angles 84 to 96°]", "S": "6 Y at 2.89 Å [SY₆ octahedron, angles 86 to 94°]"}, "shortest_distances_of_other_pairs_Å": {"Y–Y": 3.86}, "lowest_mixture_of_other_formulas": [{"formula": "Y3SiTe2", "space_group": "Fddd", "share_of_atoms": 0.6, "formation_energy_eV_per_atom": -1.46, "structure_is_by_analogy": true}, {"formula": "Y5Si3", "space_group": "P6_3/mcm", "share_of_atoms": 0.207, "formation_energy_eV_per_atom": -0.801, "structure_is_from": "the Materials Project"}, {"formula": "Y4SiS3", "space_group": "I4/mmm", "share_of_atoms": 0.178, "formation_energy_eV_per_atom": -2.028, "structure_is_from": "the Materials Project"}, {"formula": "Y", "share_of_atoms": 0.015}], "energy_above_that_mixture_meV_per_atom": 86}, "notes_on_the_results": {"notes": ["Through its 3 Te, Y1 shares edges with 3 Y, and corners with 9 Y (Y–Te–Y 84 to 180°). Through its 2 Te and 1 S, Y2 shares edges with 3 Y, and corners with 9 Y (Y–S/Te–Y 84 to 180°). That count leaves out Si.", "The formation energy is relative to hcp Y (ferromagnetic in r²SCAN+rVV10, unlike the real metal; the moments lower that metal by about 40 meV per Y atom), diamond Si, trigonal Te and orthorhombic S₈.", "No lower state came from starting with parallel or opposed spins."], "on_the_method": {"known_error": "On compounds with a large volume per atom in our tests, it missed measured formation enthalpies by 0.06 eV per atom and volumes by 1.7% on average. Its competing phases and elements may have used any of our builds. Put on one zero, their energies agreed within 0.13 meV per atom in nine of ten, but about one magnetic run in fifty ended in another state."}}, "run_times": {"relaxation_and_ground_state": ["The learned potential PET-MAD, first guess at the structure, which DFT may not use (15 atoms): 13 s on 4 vCPUs (Intel Xeon).", "r²SCAN+rVV10 single point, 3 runs (15 atoms): from 13 s (108 k-points, light settings) to 30 s (3×3×3 k-mesh, spin-polarised) on 4 vCPUs (AMD EPYC), summing to 58 s.", "r²SCAN+rVV10 single point, 9 runs: from 8 s (15 atoms, 6×6×6 k-mesh) to 26 s (15 atoms, 108 k-points, spin-polarised, light settings) on 16 vCPUs (AMD EPYC), summing to 2.1 min.", "r²SCAN+rVV10 relaxation (15 atoms, 98 k-points, 5 steps): 11 s on 16 vCPUs (AMD EPYC).", "r²SCAN+rVV10 single point with band energies (15 atoms, 5×5×5 k-mesh, bands at 65 k-points): 23 s on 16 vCPUs (Intel Xeon).", "r²SCAN+rVV10 single point with density of states (15 atoms, 4×4×4 k-mesh, 8×8×8 k-mesh for the density of states): 16 s on 16 vCPUs (AMD EPYC).", "r²SCAN+rVV10+SOC single point with density of states (15 atoms, 4×4×4 k-mesh, 8×8×8 k-mesh for the density of states): 34 s on 16 vCPUs (AMD EPYC).", "Together these used 62 vCPU-minutes."]}}